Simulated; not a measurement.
{"formula": "LaCeCu2O2S2", "space_group": "P4mm", "property": "relaxed structure and formation energy", "method": {"name": "r²SCAN", "program": "dft", "known_error": "On compounds other than oxides and halides in our tests, it missed measured formation enthalpies by 0.06 eV per atom and volumes by 1.6% on average. Its competing phases and elements may have used any of our builds. Put on one zero, their energies agreed within 0.13 meV per atom in nine of ten, but about one magnetic run in fifty ended in another state."}, "notes": ["A learned potential took the relaxation's first steps, and DFT finished it. No distortion of lower symmetry was looked for, except any that an order of spins or orbitals brings, so the crystal may be unstable against one.", "In our tests the cohesive energies of 22 transition metals missed by 0.4 eV per atom on average, and a compound carries its elements' errors in proportion.", "A label such as S1 counts that element's sites, in the structure's order.", "r²SCAN leaves the 4f electron of trivalent Ce at the Fermi level, which can make an insulator a metal. A partly filled 4f shell has several states in r²SCAN, and a calculation can end in one that is up to 0.1 eV per atom above the lowest.", "Beside the open 4f shell of trivalent Ce, Eu or Yb, the gap in r²SCAN usually opens at the 4f levels, and was 4 to 8 times too narrow in our tests on five oxides.", "r²SCAN can choose the wrong magnetic order, or give one to a crystal that really has none.", "The moment on Ce is the spin alone, without the orbital moment, which opposes the spin and is usually larger."], "caution": "Some of these results are doubtful; see the notes after them.", "structure": {"cell": {"a": 3.959, "c": 8.508}, "sites": [["La", "1a", 0, 0, 0], ["Ce", "1b", 0.5, 0.5, 0.2963], ["Cu", "2c", 0.5, 0, 0.6462], ["O", "2c", 0.5, 0, 0.1512], ["S", "1a", 0, 0, 0.4883], ["S", "1b", 0.5, 0.5, 0.8084]], "relaxed_in": "r²SCAN", "before_relaxation": {"source": "a calculated one from the Open Quantum Materials Database", "space_group": "P4mm", "cell": {"a": 3.978, "c": 8.496}, "sites": [["La", "1a", 0, 0, 0], ["Ce", "1b", 0.5, 0.5, 0.2989], ["Cu", "2c", 0.5, 0, 0.6485], ["O", "2c", 0.5, 0, 0.1476], ["S", "1a", 0, 0, 0.4879], ["S", "1b", 0.5, 0.5, 0.8088]]}}, "values": {"formation_energy_eV_per_atom": -2.241, "cohesive_energy_eV_per_atom": 5.65, "band_gap_eV": 0.32, "gap_is_direct": true, "least_direct_gap_eV": 0.32, "density_g_per_cm3": 6.25, "volume_Å3_per_atom": 16.67, "magnetic_order": "ferromagnetic", "kind_of_order_is_decided_in_this_method": false, "net_moment_μB_per_formula_unit": 1.0, "dimensions_of_bonding": 3, "is_polar": true, "nearest_neighbours_Å": {"Ce–O": 2.33, "La–O": 2.36, "Cu–S": 2.39}, "neighbours": {"La": "4 O at 2.36 Å and 4 S at 3.24 Å", "Ce": "4 O at 2.33 Å and 4 S at 3.24 Å", "Cu": "4 S (2 at 2.39 and 2 at 2.41 Å) and 4 Cu at 2.80 Å [CuS₄ tetrahedron]", "O": "2 Ce at 2.33 Å and 2 La at 2.36 Å", "S1": "4 Cu at 2.39 Å and 4 Ce at 3.24 Å", "S2": "4 Cu at 2.41 Å and 4 La at 3.24 Å"}, "shortest_distances_of_other_pairs_Å": {"Ce–Cu": 3.57, "La–Cu": 3.6, "La–Ce": 3.77, "La–La": 3.96, "Ce–Ce": 3.96}}, "notes_on_the_results": {"notes": ["Through its 4 O and 4 S, La shares faces with 4 La, edges with 4 Ce and 4 Cu, and corners with 4 La and 8 Cu. Through its 4 O and 4 S, Ce shares faces with 4 Ce, edges with 4 La and 4 Cu, and corners with 4 Ce and 8 Cu. Through its 4 S, Cu shares edges with 2 La, 2 Ce and 4 Cu, and corners with 4 La, 4 Ce and 4 Cu (Cu–S–Cu 110 to 112°).", "The formation energy is relative to double hcp La, fcc Ce, fcc Cu, O₂ molecules and orthorhombic S₈.", "No energy above the hull was calculated in this method.", "The magnetic order is undecided, since the lowest states are too close to rank with confidence.", "The gap depends on the order: in r²SCAN and on the same k-points, another state, with opposed spins and no net moment, has a gap that is 0.17 eV wider.", "An order of the f orbitals shifts atoms by up to 0.02 Å, which is averaged out in the structure that is given. Before that averaging, Ce has 4 O (1 at 2.31, 2 at 2.34 and 1 at 2.35 Å).", "The band gap is direct, at Z. Both edges of the gap belong to the majority spin. The valence bands are as high at a point near k = (0.1, 0, 0.5), to within 0.01 eV. Here k is in the reciprocal axes of the conventional cell.", "The f electrons can settle in several states here, and a plain start needn't reach the lowest. So after a first relaxation and search of the magnetic orders, the DFT code searched for it, on coarse settings and with no symmetry imposed. The r²SCAN structure and order were then found again, starting from that search's orbitals, which may have less symmetry than the structure that is given. A lower state may still exist, as in a larger cell. Each search of the orbitals was also tried with a negligible U, of 10⁻⁶ eV, which can change where it ends. The crystal isn't compared with competing phases, since their orbitals weren't searched in that way."]}, "run_times": {"relaxation_and_ground_state": ["The learned potential PET-MAD, first guess at the structure, which DFT may not use (8 atoms): 11 s on 4 vCPUs (Intel Xeon).", "r²SCAN single point, 23 runs: from 37 s (8 atoms, 64 k-points, spin-polarised) to 25 min (32 atoms, 35 k-points, spin-polarised, light settings) on 4 vCPUs (Intel Xeon), summing to 1.7 h.", "r²SCAN single point, 5 runs (spin-polarised): from 20 s (16 atoms, 128 k-points, light settings) to 10 min (8 atoms, 320 k-points) on 16 vCPUs, summing to 18 min.", "r²SCAN single point (8 atoms, 128 k-points, spin-polarised): 4.3 min on 8 vCPUs (Intel Xeon).", "r²SCAN relaxation, 3 runs (spin-polarised): from 2.2 min (8 atoms, 294 k-points, 9 steps) to 29 min (32 atoms, 80 k-points, 2 steps) on 16 vCPUs (Intel Xeon), summing to 46 min.", "r²SCAN relaxation, 3 runs (8 atoms, spin-polarised): from 33 min (320 k-points, 4 steps) to 48 min (128 k-points, 17 steps) on 4 vCPUs (Intel Xeon), summing to 2.1 h.", "r²SCAN single point (8 atoms, 256 k-points, light settings): 10 s on 4 vCPUs (Intel Xeon).", "r²SCAN search for the lowest filling of the orbitals, 2 runs (8 atoms, 16 k-points, spin-polarised, light settings): 23 to 51 s each on 8 vCPUs (Intel Xeon).", "r²SCAN search for the lowest filling of the orbitals, 4 runs (spin-polarised, light settings): from 40 s (8 atoms, 16 k-points) to 5.1 min (16 atoms, 12 k-points) on 4 vCPUs (Intel Xeon), summing to 8.9 min.", "r²SCAN single point with band energies, 2 runs (8 atoms, 320 k-points, spin-polarised): 5.8 min (bands at 22 k-points) and 6.8 min (bands at 405 k-points) on 16 vCPUs (Intel Xeon).", "Together these used 37 vCPU-hours."]}}